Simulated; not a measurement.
{"formula": "Cu2CdSnSe2S2", "space_group": "C2", "property": "second-order optical susceptibility", "method": {"name": "r²SCAN perturbation theory to third order, for the electrons at low frequency with the ions held", "program": "The DFT code, with our own scripts for the figures over directions", "known_error": "The error of these figures isn't known, since our tests against measurement counted no such run."}, "notes": ["The response has local fields but no excitons, and keeps r²SCAN's own gap, which is about 0.1 eV on its k-mesh, though a mesh can miss the band edges.", "Copper's filled 3d levels lie too high in r²SCAN, which often makes the gap far too narrow, so the electrons' response may be several times too large.", "Where a cation has a lone pair, as Pb, Bi and Sn can, r²SCAN can greatly overstate the polar distortion, as it did in PbTiO₃ and Sn₂P₂S₆.", "The values leave out spin–orbit coupling.", "The remaining notes are on the crystal's structure and ground state.", "r²SCAN puts Cu's and Ag's filled d levels too high, so such a compound's gap is typically 0.6 to 1.1 eV too narrow, and can close."], "caution": "Some of these results are doubtful; see the notes after them.", "structure": {"cell": {"a": 12.514, "b": 5.706, "c": 5.722, "beta": 116.73}, "sites": [["Cu", "4c", 0.2497, 0, 0.7203], ["Cd", "2a", 0, 0.992, 0], ["Sn", "2b", 0, 0.5105, 0.5], ["Se", "4c", 0.143, 0.2598, 0.8858], ["S", "4c", 0.1374, 0.7453, 0.3945]], "relaxed_in": "r²SCAN", "starting_structure": "a calculated one from the Open Quantum Materials Database"}, "values": {"powder_d_pm_per_V": null, "largest_d_with_pump_and_harmonic_polarised_alike_pm_per_V": null}, "ground_state": {"method": "r²SCAN", "program": "dft", "energy_above_hull_meV_per_atom": 16, "magnetic_order": "none"}, "notes_on_the_results": {"notes": ["This run failed a check, so its figures are only in these notes, as calculated, and aren't given as values. In r²SCAN the gap is only 0.12 eV, under our limit of 0.3 eV, below which a response of third order may be far off. In r²SCAN the least direct gap is only 0.12 eV, under our limit of 0.7 eV, below which a response of third order depends strongly on the gap, and may not be converged.", "d = χ⁽²⁾/2 in pm/V, with x along a, y along b and z normal to both: d₁₆ = +436, d₂₂ = +353, d₁₄ = −300, d₂₃ = −169, and symmetry gives the rest.", "Kurtz and Perry's root mean square over orientations, as for a powder, is 426 pm/V. With the pump and its harmonic polarised alike, d reaches 727 pm/V, at θ = 73° from z and φ = 137° from x.", "The electrons' refractive index at low frequency is 3.437 for light polarised at θ = 34° from z and φ = 180° from x; 3.439 along b; 3.702 at θ = 56° from z and φ = 0° from x (x lies along a, and z is normal to a and b). Miller's ratio, the powder's d over the cube of the mean susceptibility of 11.5, is 0.284 pm/V. The run bounds its own numerical error at 3.50 pm/V in an entry of d."]}, "run_times": {"this_property": ["r²SCAN DFPT Raman tensors and χ⁽²⁾ with their ground state (8 atoms, 4×4×4 k-mesh, 10×10×10 k-mesh for the density and further k-points of its own for the field's response): 28 min on 16 vCPUs (AMD EPYC)."]}}